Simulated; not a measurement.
{"formula": "PbTaS2", "space_group": "P6_3/mmc", "property": "optical response and colour of a metal", "method": {"name": "r²SCAN", "program": "dft", "known_error": "In our tests on 21 metals, its reflectance near 633 nm missed the measured one by 4 percentage points in the median, but by 19 to 28 in copper, TiN and AuAl₂, and in an earlier test by 38 in VN."}, "notes": ["The spectrum is that of independent particles, without local fields or spin–orbit coupling. The free electrons' damping isn't calculated, but taken as 0.1 eV. The transitions between bands are smeared by 0.1 eV, and their lifetimes, which would smooth peaks and dips, are left out.", "A reflectance is a flat surface's at normal incidence, and the colour is that of its mirror reflection in daylight. They and ε are means over polarisations. The film is free-standing and has that mean ε, and the sunlight is AM1.5G. The sphere is far smaller than the wavelength, and a value for a range is a mean over photon energy. The dip is the lowest clear local minimum from 390 to 750 nm, and its place is only rough.", "The lowest plasmon is taken as the first energy at which ε₁ rises through zero with an ε₂ under 2, or under 5 if that zero is sharp. The strongest peak of energy loss can lie far higher. Over 8 eV ε₁ often grazes zero, so the plasmon can be many eV wide, and another zero could have counted. Its energy hasn't been tested against measurement."], "values": {"unscreened_plasma_energy_of_free_electrons_eV": 4.7, "least_unscreened_plasma_energy_over_polarisations_eV": 2.9, "polarisation_of_plasmon_and_onset": "across c", "lowest_plasmon_eV": 18.86, "interband_onset_eV": null, "reflectance_percent": {"450 nm": 38, "550 nm": 37, "633 nm": 35, "650 nm": 35}, "permittivity_at_633_nm": {"ε1": 2.8, "ε2": 8.5}, "dip_in_reflectance": {"wavelength_nm": 650, "reflectance_percent": 35}, "interband_ε2": {"0.5 eV": 14, "0.75 eV": 8.5, "1 eV": 10, "1.25 eV": 5.3, "1.5 eV": 15, "2 eV": 8.6, "3 eV": 8.9, "5 eV": 7.9}, "colour_CIELAB": {"L*": 67, "a*": 0, "b*": -1, "C*": 1}, "sunlight_absorbed_by_an_opaque_piece_percent": 51, "daylight_through_a_10_nm_film_percent": 45, "width_of_hyperbolic_range_eV": 0.31, "absorption_of_a_small_sphere_in_water_um2_per_um3": {"400 to 700 nm": 17, "700 to 1350 nm": 9.0}, "mean_interband_ε2_from_800_to_2500_nm": 9.4}, "structure": {"cell": {"a": 3.362, "c": 17.92}, "sites": [["Pb", "2a", 0, 0, 0], ["Ta", "2c", "1/3", "2/3", 0.25], ["S", "4e", 0, 0, 0.1642]], "relaxed_in": "r²SCAN", "starting_structure": "a calculated one from the Materials Project"}, "ground_state": {"method": "r²SCAN", "program": "dft", "energy_above_hull_meV_per_atom": 0, "magnetic_order": "none"}, "notes_on_the_results": {"notes": ["The free electrons' plasma energy is 4.70 eV (5.4 across c and 2.9 along c). The plasmon is given for light polarised across c, where the crystal conducts best. That polarisation's ε₁ first rises through zero at 1.85 eV, but with an ε₂ of 9.3 that is too damped to count as a plasmon. The lowest zero that is sharp, or has little loss, is the plasmon at 18.86 eV.", "Up to 8 eV, the mean ε₂ of the transitions between bands has local peaks of 15 at 1.5 eV and 11 at 5.5 eV. For light polarised across c, the ε₂ of the transitions between bands is already over 1 at 0.3 eV, the lowest energy that is looked at, so no onset is given. A clear window, in which it stays under 1 just above the plasmon, is looked for only where the plasmon lies under 5 eV.", "At 633 nm, by axis, ε is 1.2 + 10i across c and 5.8 + 4.9i along c. Depending on the polarisation, it reflects 41% across c and 25% along c, a contrast of 16 points.", "Between 0.5 and 5 eV, a small sphere of it in water absorbs with its most prominent peak at 4.23 eV, where its cross-section for each volume is 48 μm² per μm³ and ε is −0.56 + 5.3i for the polarisation that absorbs most. The sphere's plasmon needs ε₁ near −3.5 and a small ε₂.", "From 0.97 eV to 1.28 eV the crystal is hyperbolic: ε₁ is negative for one polarisation and positive for another, and in both larger in size than ε₂. The loss matters least at 1.12 eV, where ε is −19 + 11i across c and 7.8 + 3.1i along c. Its lower end is set by the positive ε₁, and just beyond it ε is 4.2 + 4.4i along c. Its upper end is set by the negative ε₁, and just beyond it ε is −7.6 + 8.4i across c."]}, "run_times": {"this_property": ["r²SCAN single point with independent-particle optics (8 atoms, 507 k-points, 60 empty bands): 17 min on 4 vCPUs (AMD EPYC)."]}}